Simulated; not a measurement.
{"formula": "MgCd2Se2S", "space_group": "Cmc2_1", "property": "point defect", "of": {"defect": "N on Se's site"}, "method": {"name": "r²SCAN+rVV10 supercell at one k-point, searched from several starting structures in PBEsol, corrected for its size, and set against HSE06's band edges", "program": "VASP 6.6.1, with our DFT code for the band edges and the permittivity, and pydefect 0.10.1 for the correction", "known_error": "Twenty-four acceptors' levels were 0.26 eV from measured ones on average, and mostly too deep, and localised holes were up to 0.8 eV too deep; formation energies were 0.5 eV off for Schottky and Frenkel pairs, nearly all in halides, and a like calculation of neutral oxygen vacancies was 0.8 eV off."}, "notes": ["Charges from +1 to −1 were calculated, in a supercell of 48 atoms whose images lie 10.0 Å apart. There, at one mean-value k-point, away from Γ, VASP relaxed nine defect structures with PBEsol, and then, with r²SCAN+rVV10, the best at each charge that the defect held. A relaxation stops, often at its first step in the second functional, once it is predicted to gain under 4 meV more in the first or 8 meV in the second, and that gain is counted. One that runs out of steps may have up to 50 meV left. The size correction (after Kumagai and Oba) uses a static permittivity of 8.1 to 8.7 by axis.", "N₂ is taken as no richer than at 1000 K and 1 bar, and all else is at 0 K.", "The remaining notes are on the crystal's structure and ground state.", "The gap in r²SCAN+rVV10 is typically 20 to 30% too narrow, by our tests."], "caution": "Some of these results are doubtful; see the notes after them.", "values": {"host_band_gap_eV": 2.46, "stable_charges": [0, -1], "further_charges_may_be_stable": true, "transition_levels": [{"charges": "0/-1", "above_valence_band_eV": 0.63, "below_conduction_band_eV": 1.84, "kind": "hole localised at the defect"}], "formation_energy_with_fermi_level_at_valence_band_top_eV": {"0": 3.4, "-1": 4.02}, "formation_energy_with_fermi_level_in_mid_gap_eV": 2.79, "growth_for_these_energies": {"favours_the_defect": "most", "chemical_potentials_from_elements_at_0_K_eV": {"N": -1.03, "Se": -1.45}, "in_equilibrium_with": ["the phases into which the crystal would decompose, in its place", "elemental Cd", "N₂ gas at 1000 K and 1 bar", "solid CdSe from the Materials Project"]}, "unpaired_electrons": {"0": 1, "-1": 0}}, "structure": {"cell": {"a": 12.679, "b": 7.286, "c": 6.844}, "sites": [["Mg", "4a", 0, 0.153, 0], ["Cd", "8b", 0.1608, 0.3266, 0.4818], ["Se", "8b", 0.1607, 0.327, 0.869], ["S", "4a", 0, 0.1538, 0.3571]], "relaxed_in": "r²SCAN+rVV10", "starting_structure": "a calculated one from the Alexandria database"}, "ground_state": {"method": "r²SCAN+rVV10", "program": "our DFT code", "energy_above_hull_meV_per_atom": 42, "magnetic_order": "none"}, "notes_on_the_results": {"notes": ["Aligned by the mean electrostatic potential, HSE06's valence-band top lies 0.32 eV below r²SCAN+rVV10's, and its conduction-band bottom 0.19 eV above r²SCAN+rVV10's, whose gap is 1.95 eV with the supercell's settings. Unless it is said below, a deep level stays put while those edges move, so its depth changes by that edge's shift.", "At the level (0/−1) the hole is localised on a single N (one with 3 Cd and 1 Mg neighbours). Its energy is taken from the orbital that it empties, in the distorted cell with that orbital filled, since r²SCAN would spread it out, and moves with the valence-band top from r²SCAN to HSE06. In our tests holes that spread this far over their neighbours came out 0.2 to 0.3 eV too deep in a cell of the usual size. It isn't known whether the defect can turn positive, since no starting structure put a second hole into the first one's distortion.", "At a charge of −1, it has 1 Mg at 2.01 Å and 3 Cd at 2.19 Å, where Se had 1 Mg at 2.56 Å and 3 Cd at 2.64 Å. At a charge of 0 the defect has the localised hole. 46% of its orbital is on one N, with 13% in all on two Cd and 6% on one Se nearby. The N's bond to Mg, of 2.01 Å, lengthens by 0.05 Å, and its 3 bonds to Cd, of 2.19 Å, lengthen by between 0.04 and 0.11 Å.", "These energies put the crystal 42 meV per atom above its competing phases of other formulas, so it is taken as level with them, which narrows the chemical potentials' range or fixes them.", "The following capture's numbers are only for information, and aren't settled, since the carrier is loosely trapped, and in GaN such a one's emission came out 0.8 eV too low. At a charge of 0 the defect can capture an electron from the conduction-band bottom, which frees 1.84 eV. The atoms then move, by 3.2 amu^½ Å in mass-weighted distance, and give 0.33 eV to phonons, so the emission peaks at 1.51 eV. Of that relaxation, 0.12 eV is the correction for the cell's size, mostly for the ions' polarisation beyond it. The motion and its forces are only those within the cell. By the forces that set off that motion, the phonons' mean energy is 28 meV, and so the Huang–Rhys factor is 12. That makes the band 0.23 eV wide at half its height in the cold, and 0.32 eV at 300 K. The two states' parabolas cross 1.7 eV up, which is the classical barrier to capture without light. Any error in HSE06's gap passes into these energies.", "At a charge of +1 at least one starting structure didn't settle, or rearranged the whole cell, and is left out.", "Only the nearest neighbours are listed, so longer bonds may be left out. HSE06 often makes so wide a gap too narrow, by a few tenths of an eV or, in the widest, by over 2 eV, so levels may lie further from one edge or both than is given, and one just inside the true gap may be missed. The edges' error also passes into the formation energies of charged states, and of those with a shallow or localised carrier."]}, "run_times": {"this_property": ["Our DFT code, r²SCAN single point, 2 runs (12 atoms): 14 s (36 k-points) and 30 s (120 k-points) on 4 vCPUs (AMD EPYC).", "Our DFT code, r²SCAN single point with band energies, 2 runs (12 atoms, 36 k-points): 13 s (bands at 4 k-points) and 38 s (bands at 55 k-points) on 4 vCPUs (AMD EPYC).", "Our DFT code, HSE06 single point with band energies (12 atoms, 36 k-points, bands at 1 k-point): 86 s on 16 vCPUs (AMD EPYC).", "Our DFT code, r²SCAN single point with band energies (12 atoms, 64 k-points, bands at 4 k-points): 12 s on 4 vCPUs (AMD EPYC 9R45).", "Our DFT code, r²SCAN DFPT Γ-point phonons, permittivity and Born charges with their ground state (12 atoms, 60 k-points, 5×5×5 k-mesh for the density and further k-points of its own for the field's response): 7.2 min on 4 vCPUs (Intel Xeon 6975P-C).", "pydefect, finite-size charge corrections, 17 runs: 2 to 5 s each on 4 vCPUs (AMD EPYC), summing to 43 s.", "Its runs, timed or not, include those on the perfect crystal, and any on an element, but not those behind its hull of competing phases."]}}